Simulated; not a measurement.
{"formula": "Li2Ag3OsO6", "space_group": "C2/m", "property": "band gap", "method": {"name": "HSE06, without phonons or spin–orbit coupling", "program": "dft", "known_error": "In our one test on a magnet of a 4d or 5d metal HSE06's gap was about 2 eV wider than the measured one, and in 44 magnetic insulators of 3d metals it missed by 0.7 eV on average."}, "notes": ["Whether the gap is direct is judged in the zone of the magnetic cell, which is twice as large as the crystal's primitive cell and folds its bands.", "HSE06 with spin–orbit coupling isn't set up here for magnets.", "Spin–orbit coupling, which is left out, may change this gap.", "An atomic sphere holds only a third to three quarters of a 4d or 5d ion's spin.", "The remaining notes are on the crystal's structure and ground state.", "The ground state's two gaps alone don't show whether spin–orbit coupling has inverted the bands.", "The magnetic orders were compared without spin–orbit coupling, which is strong on Os, and can change which is lowest.", "r²SCAN can choose the wrong magnetic order, or give one to a crystal that really has none."], "caution": "Some of these results are doubtful; see the notes after them.", "structure": {"cell": {"a": 5.18, "b": 8.905, "c": 6.464, "beta": 105.74}, "sites": [["Li", "4g", 0, 0.1666, 0], ["Ag", "2c", 0, 0, 0.5], ["Ag", "4h", 0, 0.3351, 0.5], ["Os", "2b", 0, 0.5, 0], ["O", "4i", 0.1417, 0, 0.832], ["O", "8j", 0.0937, 0.3478, 0.8322]], "relaxed_in": "r²SCAN", "starting_structure": "a calculated one from the Alexandria database"}, "values": {"band_gap_eV": 1.05, "gap_type": "indirect", "least_direct_gap_eV": 1.09, "band_gap_with_spin_orbit_eV": null, "sizes_of_the_largest_moments_within_atomic_spheres_μB": {"Os": 0.42}}, "ground_state": {"method": "r²SCAN", "program": "dft", "energy_above_hull_meV_per_atom": 0, "band_gap_eV": 0.22, "band_gap_with_spin_orbit_eV": 0.14, "magnetic_order": "antiferromagnetic"}, "notes_on_the_results": {"notes": ["HSE06 can hold up moments and open a false gap in a compound of a 4d or 5d metal that is really a metal, as many ruthenates and molybdates are."]}, "run_times": {"this_property": ["HSE06 single point with band energies, 2 runs (24 atoms, 30 k-points, spin-polarised): 1.7 min (bands at 5 k-points) and 2.3 min (bands at 9 k-points) on 16 vCPUs (Intel Xeon)."]}}